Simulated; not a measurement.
{"material": "amorphous SiO₂/largely crystalline HfO₂ with an oxide layer of 75% Pb and 25% Sc", "family": "dipole layers between amorphous silica and largely crystalline hafnia", "design": {"dopant": "Sc", "codopant": "Pb", "share": 75}, "added_cations_1e14_per_cm2": {"Pb": 5.44, "Sc": 1.81}, "method": "Learned potentials made this structure. NEP89 quenched the two films, and PET-MAD relaxed them, and then, with every mass set to 25 u, melted the middle of the stack at 5000 K, held it at 3200 K for 4.5 ps, cooled it to 1400 K in 9 ps and then to 100 K, and relaxed it. r²SCAN at 500 eV (PAW, Γ point, dipole correction) then relaxed it for up to 12 steps, towards 0.12 eV/Å. Atoms tagged 0 stayed where the potentials put them, and those tagged 2 moved as one body. The undoped stacks' and crystalline oxides' values were calculated beforehand in the DFT code, with the same PAW files. A threshold shift is the vacuum step of a blank, which is the same stack with a layer of HfO₂, less this stack's.", "check_against_measurements": "This method missed its check: for six elements, differences between mean shifts were 0.32 V off, where 0.25 was allowed and predicting no change gives 0.44. That supports a large change's direction, and not its size. The other quantities are unchecked. No measured shift was compared for Pb. Measured with Sc alone, in other stacks: −0.05 V for a whole film of its oxide, with fixed charge taken out (Adachi et al., ECS Transactions 11(4), 157, 2007).", "limits": "There is no silicon channel, gate metal or fixed charge, and the layer was put at the interface by hand. The potentials have no explicit long-range electrostatics. PET-MAD's energies favour large dipoles more than r²SCAN's do, so it probably exaggerates differences between layers. The slab's free faces can set its gap. The melt's height is fixed by an assumed volume for each oxide, which the added thickness mostly repeats.", "note": "This is one small glass. Its step scatters from glass to glass by 0.6 to 1.2 V, depending on the layer, so only the mean of many is a prediction. A state's shares are as the DFT code divides it among the atoms, and another division would give other shares.", "zero_of_the_shifts": "The blank only adds HfO₂ to HfO₂, which should shift nothing, yet its vacuum step lies 0.26 ± 0.05 V from that of the stack with no layer, for an unknown cause. So the zero of these shifts is unsure by about that much, and those from the blank were mostly more negative than the measured ones.", "threshold_shift_of_all_cells_V": {"mean": -0.781, "standard_error": 0.069, "cells": 127, "mean_from_the_stack_with_no_layer": -0.507}, "r2SCAN": {"vacuum_step_hafnia_less_silica_eV": -0.196, "slab_gap_eV": 3.021, "highest_filled_state_shares": {"O": 0.9, "Si": 0.0, "Hf": 0.04, "Sc": 0.0, "Pb": 0.06}, "lowest_empty_state_shares": {"O": 0.34, "Si": 0.01, "Hf": 0.03, "Sc": 0.01, "Pb": 0.62}, "threshold_shift_V": -0.82, "largest_force_left_eV_per_angstrom": 0.13, "dopants": {"Pb": {"effective_coordination_number": 3.11, "oxygen_bond_angstrom": 2.284, "share_of_its_oxygens_on_Si": 0.29, "share_of_its_oxygens_on_Hf": 0.71}, "Sc": {"effective_coordination_number": 5.21, "oxygen_bond_angstrom": 2.101, "share_of_its_oxygens_on_Si": 0.2, "share_of_its_oxygens_on_Hf": 0.8}}, "Si_O_Si_bridges": 45, "oxygens_on_one_Si": 6, "O_O_bonds": 0}, "structure_from_the_learned_potentials": {"cell_angstrom": [10.5, 10.5, 30.0], "elements": "O Si O O O Si Si Si Si O O Si O O O O Si O O O O O O Si O Si O O O O O Si O O O O Si O O Si O O Si O Si Si O O O Si Si Si Si O Si Si O Si O O O Si Si O O O O O O O O O O Hf O O O Hf Hf Hf O O O Hf O O O O Hf Hf Hf Hf O Hf Hf O O O O O Hf Hf O O O Hf Hf Hf O O O O O O O Hf O O O O O O O Hf O O Hf Hf Hf O O Hf O O O O Hf O O O O O O Hf O Sc O O O Pb O Pb O O Sc Pb O Pb O Pb Pb", "tags": "10011101111111000001100011010111011110101011100001010001110100000111000122221112212121111111212211222121222122221112111221121212211122112211221211111111111111111", "positions_angstrom": [[4.405, 9.608, 12.233], [4.524, 10.298, 6.078], [1.972, 4.996, 6.624], [3.29, 0.055, 10.047], [4.758, 5.695, 10.59], [4.749, 2.804, 12.067], [3.104, 3.962, 7.194], [1.06, 6.523, 13.764], [5.744, 9.15, 11.445], [0.823, 8.429, 10.555], [10.333, 5.491, 13.458], [0.654, 9.116, 12.005], [3.766, 1.535, 12.293], [8.47, 4.012, 11.285], [4.598, 0.019, 7.716], [3.506, 0.895, 5.415], [0.924, 6.164, 7.089], [7.426, 4.479, 6.471], [9.435, 8.549, 8.788], [2.55, 3.979, 15.135], [7.03, 10.045, 11.845], [1.912, 10.171, 7.02], [0.801, 6.593, 8.658], [9.848, 1.529, 6.422], [0.768, 7.98, 13.126], [9.367, 4.83, 14.564], [3.828, 8.836, 5.854], [8.647, 1.603, 12.292], [4.62, 3.964, 6.527], [4.179, 3.898, 13.08], [7.209, 6.097, 10.276], [10.394, 7.5, 9.612], [3.237, 8.404, 8.372], [6.331, 2.612, 12.429], [6.47, 5.355, 12.738], [4.3, 5.925, 14.721], [3.276, 0.131, 11.669], [7.57, 10.186, 7.671], [8.414, 3.665, 13.868], [2.565, 8.672, 6.898], [9.668, 9.737, 12.164], [9.697, 3.078, 6.829], [7.918, 3.042, 12.437], [5.982, 7.67, 11.974], [6.083, 6.173, 11.411], [2.15, 1.126, 6.298], [9.974, 0.565, 7.735], [9.91, 5.659, 6.705], [6.497, 2.114, 7.058], [4.688, 4.441, 9.558], [7.138, 0.727, 6.488], [8.502, 0.181, 11.564], [8.919, 4.444, 7.177], [8.658, 4.427, 8.795], [4.135, 9.626, 9.001], [8.54, 5.203, 10.198], [5.439, 9.136, 9.847], [3.289, 4.863, 14.02], [6.092, 4.233, 8.673], [1.805, 10.242, 12.212], [2.488, 2.455, 7.194], [8.942, 10.105, 8.553], [6.124, 3.7, 7.13], [1.508, 7.546, 6.415], [8.492, 1.073, 5.643], [9.652, 6.355, 10.494], [8.701, 0.314, 9.979], [2.332, 5.782, 13.076], [3.309, 4.565, 8.659], [6.03, 0.002, 5.542], [0.724, 1.404, 5.565], [4.596, 3.129, 10.5], [3.588, 2.701, 22.767], [5.338, 3.818, 23.049], [0.092, 5.228, 22.567], [5.332, 5.188, 24.517], [6.638, 4.481, 16.068], [7.193, 10.44, 20.489], [7.046, 5.518, 20.438], [7.091, 1.235, 24.158], [7.089, 10.478, 22.576], [6.798, 1.601, 19.415], [1.837, 10.438, 24.53], [5.307, 2.984, 19.042], [7.086, 7.952, 22.759], [9.095, 8.317, 16.89], [8.867, 1.18, 20.867], [8.827, 6.585, 20.608], [5.368, 8.055, 18.868], [3.409, 10.343, 20.418], [0.011, 5.388, 20.316], [2.033, 2.758, 19.348], [3.577, 5.228, 22.567], [8.732, 2.586, 19.457], [8.842, 3.816, 23.051], [8.835, 5.191, 24.518], [3.945, 1.713, 19.72], [5.373, 4.105, 20.889], [8.844, 10.439, 24.528], [5.339, 10.439, 24.531], [5.336, 9.069, 23.058], [3.444, 5.481, 20.49], [3.585, 10.477, 22.574], [3.552, 4.212, 18.922], [0.091, 2.701, 22.769], [3.582, 6.48, 24.152], [1.839, 3.819, 23.055], [0.04, 10.422, 20.376], [0.09, 10.479, 22.57], [0.085, 7.953, 22.762], [5.342, 2.381, 24.578], [1.831, 7.632, 24.582], [7.142, 4.141, 18.956], [5.351, 9.524, 20.912], [5.029, 2.461, 17.121], [3.59, 1.232, 24.158], [0.046, 8.991, 18.965], [8.772, 4.056, 20.923], [5.168, 6.66, 20.335], [1.841, 2.381, 24.585], [5.336, 7.629, 24.58], [1.302, 6.817, 15.321], [10.08, 1.166, 18.682], [7.084, 6.482, 24.147], [1.831, 2.371, 17.357], [7.081, 5.227, 22.563], [6.326, 5.847, 14.686], [8.837, 9.069, 23.054], [0.091, 1.23, 24.158], [0.137, 3.676, 19.14], [6.286, 7.763, 15.129], [8.826, 7.91, 18.932], [7.093, 2.702, 22.764], [8.832, 7.631, 24.579], [1.673, 1.141, 20.39], [8.476, 2.862, 17.365], [1.834, 9.069, 23.055], [3.584, 7.952, 22.768], [3.878, 9.399, 18.757], [1.76, 6.368, 20.002], [1.835, 5.189, 24.529], [8.84, 2.382, 24.585], [8.796, 9.177, 20.852], [0.085, 6.483, 24.152], [4.546, 7.134, 17.377], [10.325, 2.088, 16.863], [9.788, 6.026, 18.357], [7.156, 6.616, 18.556], [1.813, 9.255, 20.989], [4.026, 8.114, 15.589], [10.074, 4.224, 15.881], [1.434, 5.325, 17.004], [1.912, 4.022, 20.979], [8.412, 6.06, 15.085], [8.168, 5.078, 17.364], [3.273, 1.923, 15.799], [10.188, 0.542, 15.797], [0.652, 9.29, 16.803], [7.108, 9.191, 18.859], [8.384, 8.568, 14.897], [6.901, 2.257, 15.904]]}, "structure_after_r2SCAN": {"cell_angstrom": [10.5, 10.5, 30.0], "elements": "O Si O O O Si Si Si Si O O Si O O O O Si O O O O O O Si O Si O O O O O Si O O O O Si O O Si O O Si O Si Si O O O Si Si Si Si O Si Si O Si O O O Si Si O O O O O O O O O O Hf O O O Hf Hf Hf O O O Hf O O O O Hf Hf Hf Hf O Hf Hf O O O O O Hf Hf O O O Hf Hf Hf O O O O O O O Hf O O O O O O O Hf O O Hf Hf Hf O O Hf O O O O Hf O O O O O O Hf O Sc O O O Pb O Pb O O Sc Pb O Pb O Pb Pb", "tags": "10011101111111000001100011010111011110101011100001010001110100000111000122221112212121111111212211222121222122221112111221121212211122112211221211111111111111111", "positions_angstrom": [[4.364, 9.562, 12.212], [4.524, 10.298, 6.078], [1.972, 4.996, 6.624], [3.241, 0.01, 10.042], [4.735, 5.7, 10.589], [4.602, 2.781, 12.077], [3.104, 3.962, 7.194], [0.744, 6.413, 13.871], [5.718, 9.132, 11.44], [0.767, 8.381, 10.597], [9.832, 5.622, 13.748], [0.577, 9.029, 12.063], [3.652, 1.483, 12.264], [8.376, 3.977, 11.326], [4.598, 0.019, 7.716], [3.506, 0.895, 5.415], [0.924, 6.164, 7.089], [7.426, 4.479, 6.471], [9.435, 8.549, 8.788], [2.459, 3.952, 15.306], [6.986, 10.048, 11.817], [1.912, 10.171, 7.02], [0.801, 6.593, 8.658], [9.848, 1.529, 6.422], [0.655, 7.871, 13.158], [9.037, 4.655, 14.79], [3.828, 8.836, 5.854], [8.553, 1.589, 12.288], [4.62, 3.964, 6.527], [3.949, 3.827, 13.098], [7.182, 6.061, 10.319], [10.365, 7.469, 9.622], [3.237, 8.404, 8.372], [6.184, 2.586, 12.422], [6.346, 5.34, 12.796], [3.978, 6.006, 14.466], [3.207, 0.059, 11.671], [7.57, 10.186, 7.671], [8.146, 3.553, 13.945], [2.565, 8.672, 6.898], [9.615, 9.712, 12.207], [9.697, 3.078, 6.829], [7.772, 3.0, 12.47], [5.988, 7.665, 11.977], [6.047, 6.155, 11.45], [2.15, 1.126, 6.298], [9.974, 0.565, 7.735], [9.91, 5.659, 6.705], [6.497, 2.114, 7.058], [4.678, 4.439, 9.568], [7.138, 0.727, 6.488], [8.467, 0.161, 11.574], [8.919, 4.444, 7.177], [8.658, 4.427, 8.795], [4.135, 9.626, 9.001], [8.502, 5.157, 10.228], [5.43, 9.127, 9.836], [3.014, 4.773, 14.029], [6.092, 4.233, 8.673], [1.76, 10.132, 12.248], [2.488, 2.455, 7.194], [8.942, 10.105, 8.553], [6.124, 3.7, 7.13], [1.508, 7.546, 6.415], [8.492, 1.073, 5.643], [9.628, 6.308, 10.485], [8.71, 0.293, 9.988], [1.83, 5.44, 13.13], [3.309, 4.565, 8.659], [6.03, 0.002, 5.542], [0.724, 1.404, 5.565], [4.521, 3.133, 10.504], [2.686, 2.481, 22.975], [4.437, 3.598, 23.256], [-0.81, 5.008, 22.774], [4.43, 4.968, 24.725], [5.798, 4.51, 16.155], [6.306, 10.272, 20.684], [6.153, 5.318, 20.642], [6.189, 1.014, 24.366], [6.187, 10.258, 22.784], [5.962, 1.441, 19.598], [0.936, 10.218, 24.738], [4.414, 2.763, 19.254], [6.184, 7.732, 22.967], [8.349, 8.18, 17.095], [8.021, 1.008, 20.951], [7.902, 6.42, 20.849], [4.476, 7.855, 19.02], [2.541, 10.13, 20.644], [-0.873, 5.251, 20.504], [1.035, 2.489, 19.542], [2.675, 5.008, 22.774], [7.907, 2.471, 19.596], [7.94, 3.596, 23.259], [7.933, 4.971, 24.726], [3.051, 1.444, 19.8], [4.486, 3.873, 21.084], [7.942, 10.219, 24.736], [4.437, 10.219, 24.739], [4.434, 8.849, 23.266], [2.54, 5.224, 20.702], [2.684, 10.257, 22.782], [2.647, 3.984, 19.106], [-0.811, 2.481, 22.977], [2.68, 6.26, 24.36], [0.937, 3.599, 23.263], [-0.786, 10.291, 20.634], [-0.812, 10.259, 22.778], [-0.817, 7.733, 22.97], [4.44, 2.161, 24.786], [0.929, 7.412, 24.789], [6.271, 3.969, 19.117], [4.475, 9.329, 21.114], [4.334, 2.32, 17.288], [2.688, 1.012, 24.366], [-0.857, 8.913, 19.195], [7.882, 3.856, 21.101], [4.249, 6.418, 20.453], [0.94, 2.161, 24.793], [4.435, 7.409, 24.788], [1.19, 6.701, 15.384], [9.567, 1.204, 18.934], [6.182, 6.262, 24.355], [1.139, 2.256, 17.467], [6.18, 5.007, 22.77], [6.009, 5.872, 14.736], [7.935, 8.849, 23.262], [-0.811, 1.01, 24.366], [-0.719, 3.618, 19.295], [5.892, 7.721, 15.284], [7.945, 7.771, 19.172], [6.191, 2.482, 22.972], [7.93, 7.411, 24.787], [0.859, 0.975, 20.775], [7.798, 2.847, 17.45], [0.933, 8.849, 23.263], [2.682, 7.732, 22.976], [2.929, 9.119, 18.992], [0.895, 6.184, 20.261], [0.934, 4.969, 24.736], [7.938, 2.162, 24.793], [7.901, 9.012, 21.06], [-0.817, 6.263, 24.36], [3.794, 7.031, 17.403], [9.64, 1.987, 16.981], [8.879, 5.928, 18.612], [6.281, 6.476, 18.776], [0.92, 9.055, 21.194], [3.483, 8.02, 15.553], [9.956, 3.851, 15.83], [1.192, 5.065, 17.049], [1.031, 3.772, 21.172], [7.982, 5.642, 15.529], [7.287, 5.063, 17.594], [2.637, 1.78, 15.953], [9.388, 0.277, 16.139], [-0.012, 9.045, 17.171], [6.208, 9.036, 19.047], [7.815, 9.001, 15.212], [6.147, 2.329, 16.001]]}, "run_times": ["melt and quench of 2 cells with the learned potential PET-MAD, 64 runs (161 atoms): 2,574 to 8,389 s each on 4 vCPUs (AMD EPYC, Intel Xeon).", "r²SCAN relaxation, 128 runs (161 atoms): 114 to 1,259 s each on 16 vCPUs (AMD EPYC, Intel Xeon).", "HSE06 single point, 4 runs (161 atoms): 429 to 962 s each on 16 vCPUs (AMD EPYC, Intel Xeon)."]}